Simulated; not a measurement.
{"formula": "Ba2Sr2Sb2S", "space_group": "I4/mmm", "property": "lattice thermal conductivity", "of": {"temperature_K": 300}, "method": {"name": "harmonic phonons by finite displacements in r²SCAN+rVV10", "program": "Our DFT code for the forces and phonopy 4.13 for the interpolation, with our own scripts for the force constants and sums", "known_error": "In our tests of r²SCAN, 11 of 136 crystals with a measured structure had an imaginary mode, and in 7 crystals whose lowest mode was at 20i to 73i cm⁻¹, VASP's lay within 9 cm⁻¹ of it."}, "notes": ["Wavevectors q are in the reciprocal axes of the conventional cell.", "The values leave out spin–orbit coupling.", "The remaining notes are on the crystal's structure and ground state.", "Without spin–orbit coupling, a narrow gap in r²SCAN+rVV10 of a compound of Sb, Te, Hg or Tl can be too wide as well as too narrow.", "With spin–orbit coupling a gap in r²SCAN+rVV10 is usually too narrow, so it needn't be nearer the real one than the gap without."], "values": {"conductivity_W_per_m_K": null}, "structure": {"cell": {"a": 5.478, "c": 18.052}, "sites": [["Ba", "4e", 0, 0, 0.1763], ["Sr", "4c", 0, 0.5, 0], ["Sb", "4e", 0, 0, 0.3702], ["S", "2a", 0, 0, 0]], "relaxed_in": "r²SCAN+rVV10", "starting_structure": "a calculated one from the Alexandria database"}, "ground_state": {"method": "r²SCAN+rVV10", "program": "our DFT code", "energy_above_hull_meV_per_atom": 45, "magnetic_order": "none"}, "notes_on_the_results": {"notes": ["No conductivity was calculated, since the Boltzmann equation needs every phonon to be real.", "There are imaginary modes at 1 of the 4 wavevectors that were calculated. The lowest calculated mode is 37i cm⁻¹ at q = (1/2, 1/2, 0). It has 100% of its kinetic energy on Sr, and moves the atoms mostly perpendicular to c. Sr moves furthest. So the crystal would distort at 0 K, unless zero-point motion prevents it. Heat can make such a structure stable, which harmonic phonons can't show."]}, "run_times": {"this_property": ["Our DFT code, r²SCAN+rVV10 single point (7 atoms, 256 k-points): 25 s on 4 vCPUs (Intel Xeon).", "Our DFT code, r²SCAN+rVV10 single point, 24 runs: from 14 s (7 atoms, 256 k-points) to 66 s (14 atoms, 128 k-points) on 16 vCPUs (Intel Xeon), summing to 16 min.", "Our DFT code, r²SCAN DFPT permittivity and Born charges with their ground state (7 atoms, 100 k-points, 11×11×11 k-mesh for the density and further k-points of its own for the field's response): 2.3 min on 16 vCPUs (Intel Xeon).", "phonopy, phonon spectrum and thermal properties from given force constants (7 atoms): 2 s on 4 vCPUs (Intel Xeon).", "phonopy, phonon density of states from given force constants (7 atoms): 2 s on 4 vCPUs (Intel Xeon).", "Together these used 5.0 vCPU-hours."]}}